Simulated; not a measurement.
{"formula": "AgAlTe2", "space_group": "I-42d", "property": "point defect", "of": {"defect": "Te vacancy"}, "method": {"name": "DD-RSH-CAM supercell at one k-point, with the atoms held where r²SCAN+rVV10 left them after a search in PBEsol, and corrected for its size", "program": "VASP 6.6.1, with our DFT code for the band gap and the permittivities, and pydefect 0.10.1 for the correction", "known_error": "Seven anion vacancies' levels were 0.2 eV from measured ones on average."}, "notes": ["Charges from +2 to −4 were calculated, in a supercell of 48 atoms whose images lie 11.7 Å apart. There, at one mean-value k-point, away from Γ, VASP relaxed 22 defect structures with PBEsol, and then, with r²SCAN+rVV10, the best at each charge that the defect held. A relaxation stops, often at its first step in the second functional, once it is predicted to gain under 4 meV more in the first or 8 meV in the second, and that gain is counted. One that runs out of steps may have up to 50 meV left. The size correction (after Kumagai and Oba) uses a static permittivity of 9.3 to 9.4 by axis.", "VASP then ran DD-RSH-CAM on six of the defect's structures and on the perfect cell, with the atoms held. Those are the states that were stable in r²SCAN or might become so, and the hybrid hasn't tested any other charge. The valence-band top is the perfect cell's highest level, moved by r²SCAN's step from its k-point to the true top, and the gap of 2.5 eV is DD-RSH-CAM's by our DFT code. These values leave out spin–orbit coupling, which narrows the ground state's gap by 0.16 eV. DD-RSH-CAM's share of exact exchange falls from 100% at short range to 13% at long range, which is the inverse of the crystal's electronic permittivity, and is half way between at 0.4 Å.", "The remaining notes are on the crystal's structure and ground state.", "r²SCAN+rVV10 puts Cu's and Ag's filled d levels too high, so such a compound's gap is typically 0.6 to 1.1 eV too narrow, and can close.", "With spin–orbit coupling a gap in r²SCAN+rVV10 is usually too narrow, so it needn't be nearer the real one than the gap without."], "caution": "Some of these results are doubtful; see the notes after them.", "structure": {"cell": {"a": 6.344, "c": 12.019}, "sites": [["Ag", "4a", 0, 0, 0], ["Al", "4b", 0, 0, 0.5], ["Te", "8d", 0.2706, 0.25, 0.125]], "relaxed_in": "r²SCAN+rVV10", "starting_structure": "a measured one from the Crystallography Open Database"}, "values": {"host_band_gap_eV": 2.49, "stable_charges": [2, 0, -1, -2], "transition_levels": [{"charges": "+2/0", "above_valence_band_eV": 0.64, "below_conduction_band_eV": 1.85}, {"charges": "0/-1", "above_valence_band_eV": 1.26, "below_conduction_band_eV": 1.23}, {"charges": "-1/-2", "above_valence_band_eV": 1.77, "below_conduction_band_eV": 0.73}]}, "ground_state": {"method": "r²SCAN+rVV10", "program": "our DFT code", "energy_above_hull_meV_per_atom": 0, "magnetic_order": "none"}, "notes_on_the_results": {"notes": ["As the Fermi level rises through the gap, the defect's charge goes from +2 to 0, then −1, then −2. (+2/0) lies 0.64 eV above the valence-band top and 1.85 eV below the conduction-band bottom. It takes more than one electron at once (negative U), and there the charge +1 lies 0.65 eV higher. (0/−1) lies 1.26 eV above the valence-band top and 1.23 eV below the conduction-band bottom. (−1/−2) lies 1.77 eV above the valence-band top and 0.73 eV below the conduction-band bottom.", "Counting from the valence-band top, the study from r²SCAN+rVV10's energies, in HSE06's gap of 2.1 eV, has (+2/0) at 0.27 eV; (0/−1) at 1.08 eV; (−1/−2) at 1.58 eV. That puts (+2/0) 1.85 eV, (0/−1) 1.03 eV and (−1/−2) 0.54 eV below HSE06's conduction-band bottom.", "At a charge of +2, one Al atom nearby moves 1.1 Å away from the site, and then has 3 Te at 2.53 to 2.58 Å and 1 Ag at 2.89 Å, while one other Al atom moves 0.9 Å away from the site. At a charge of 0, one Ag atom nearby moves 1.7 Å towards the site, and then has 1 Ag at 2.70 Å, 2 Al at 2.77 to 2.81 Å and 1 Te at 2.97 Å, while one other Ag atom moves 1.4 Å towards the site. At a charge of −1, with one unpaired electron and 61% of the atoms' spin on two Al, one Ag and two Te, one Ag atom nearby moves 2.0 Å towards the site, and then has 2 Al at 2.58 to 2.69 Å and 1 Ag at 2.73 Å, while one other Ag atom moves 1.4 Å towards the site. At a charge of −2, one Ag atom nearby moves 2.2 Å, into the empty site, and then has 2 Al at 2.46 to 2.60 Å and 1 Ag at 2.72 Å, while one other Ag atom moves 1.5 Å.", "At a charge of −2 it has in effect become Ag on Te's site beside a vacancy of Ag. No barrier to that change was calculated, so a plain vacancy may persist, with other levels. Only the nearest neighbours are listed, so longer bonds may be left out."]}, "run_times": {"this_property": ["Our DFT code, r²SCAN DFPT permittivity and Born charges with their ground state (8 atoms, 75 k-points, 6×6×6 k-mesh for the density and further k-points of its own for the field's response): 1.7 min on 16 vCPUs (Intel Xeon).", "Our DFT code, RPA@r²SCAN dielectric matrix at one q-point with its ground state (8 atoms, 4 k-points, 1,009 empty bands, 150 eV screening cutoff): 32 s on 16 vCPUs (Intel Xeon).", "Our DFT code, DD-RSH-CAM single point (8 atoms, 75 k-points): 45 s on 16 vCPUs (AMD EPYC).", "Our DFT code, DD-RSH-CAM's screened stand-in single point with band energies (8 atoms, 75 k-points, bands at 4 k-points): 61 s on 16 vCPUs (AMD EPYC).", "Our DFT code, r²SCAN single point, 2 runs (8 atoms): 4 s (36 k-points) and 7 s (147 k-points) on 4 vCPUs (AMD EPYC).", "Our DFT code, r²SCAN single point with band energies, 3 runs (8 atoms): from 6 s (36 k-points, bands at 3 k-points) to 15 s (36 k-points, bands at 49 k-points) on 4 vCPUs (AMD EPYC), summing to 27 s.", "Our DFT code, HSE06 single point with band energies (8 atoms, 75 k-points, bands at 4 k-points): 1.8 min on 16 vCPUs (AMD EPYC).", "Our DFT code, r²SCAN DFPT Γ-point phonons, permittivity and Born charges with their ground state (8 atoms, 75 k-points, 6×6×6 k-mesh for the density and further k-points of its own for the field's response): 60 s on 16 vCPUs (AMD EPYC).", "pydefect, finite-size charge corrections, 29 runs: 2 to 3 s each on 4 vCPUs, summing to 63 s.", "Its runs, timed or not, include those on the perfect crystal, and the semilocal search for the defect's structures."]}}